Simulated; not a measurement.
{"formula": "LaAsP4", "space_group": "P2_1/m", "property": "orbital make-up of the electronic states", "method": {"name": "r²SCAN, with Löwdin's projections of the states", "program": "our DFT code", "known_error": "In our tests on 61 crystals, our DFT code and VASP agreed within 0.05 eV on a centre and 1 point on a share nine times in ten, but another choice of orbitals often changes a share by 10 to 60% of itself, and typically moves a centre by 0.1 eV, or by 0.3 for an early metal's d and 0.7 for a metal's p."}, "notes": ["Our DFT code projects the states on free atoms' orbitals, made orthogonal by Löwdin's method, and our own script averages over energy, so counts and shares are approximate.", "A shell's centre is the mean energy of the middle 80% of its filled states, over all its element's atoms, and its marks are the means around their 10% and 90% points. Its count includes its share of the bonds, so a formally empty shell has one too.", "Energies are from the valence-band top, and states are counted down to −12 eV, or −17 for La 5d, As 4s, As 4p and P 3p. A shell may have gaps between its marks, so its centre is a mean and needn't be a level. Weight in a distant band can pull a mark far out, and the centre too.", "The shares of the highest filled and the lowest empty state are means over any states that are degenerate with them. Those within 0.3 eV can differ, since a flatter band nearby can outweigh that state.", "The rest of the states lies in shells that aren't named, such as most elements' outer s, or in no orbital, as between the atoms. Most metals' empty p shells aren't projected on, so their neighbours' counts and shares take in part of that weight.", "The d shell of La is wide enough to take in part of the neighbours' states, so its weight in the filled states can be too high.", "The f shell of La is empty in the free atom, so its count is mixed in from other states, and its weight in the filled states depends much on the projection.", "r²SCAN puts the empty f levels of La too low, so their share of the lowest empty states can be too high."], "caution": "The crystal's structure or ground state is in some doubt; see the notes after the results.", "values": {"filled_shells": {"La 5d": {"electrons_per_atom": 1.9, "centre_eV": -2.78, "lower_mark_eV": -9.1, "upper_mark_eV": -0.7}, "La 4f": {"electrons_per_atom": 0.2, "centre_eV": -1.75, "lower_mark_eV": -4.9, "upper_mark_eV": -0.4}, "As 4s": {"electrons_per_atom": 1.6, "centre_eV": -10.46, "lower_mark_eV": -13.8, "upper_mark_eV": -5.3}, "As 4p": {"electrons_per_atom": 3.5, "centre_eV": -2.86, "lower_mark_eV": -7.7, "upper_mark_eV": -0.9}, "P 3p": {"electrons_per_atom": 3.5, "centre_eV": -3.85, "lower_mark_eV": -9.8, "upper_mark_eV": -1.0}}, "shares_within_0.3_eV_of_the_valence_band_top_percent": {"P 3p": 71, "As 4p": 12, "La 5d": 9, "La 4f": 3, "the rest": 6}, "shares_within_0.3_eV_of_the_conduction_band_bottom_percent": {"P 3p": 35, "La 5d": 21, "As 4p": 17, "La 4f": 6, "the rest": 21}, "shares_of_the_highest_filled_state_percent": {"P 3p": 77, "As 4p": 7, "La 5d": 7, "La 4f": 4, "the rest": 5}, "shares_of_the_lowest_empty_state_percent": {"P 3p": 37, "La 5d": 20, "As 4p": 15, "La 4f": 5, "the rest": 23}}, "structure": {"cell": {"a": 5.132, "b": 9.862, "c": 5.597, "beta": 102.21}, "sites": [["La", "2e", 0.0085, 0.25, 0.1488], ["As", "2e", 0.7101, 0.25, 0.5921], ["P", "4f", 0.2975, 0.0265, 0.8989], ["P", "4f", 0.3803, 0.0841, 0.5507]], "relaxed_in": "r²SCAN", "starting_structure": "a calculated one, made by putting other elements into a structure from the Materials Project or the Crystallography Open Database and relaxing it with the learned potential PET-OMat"}, "ground_state": {"method": "r²SCAN", "program": "our DFT code", "energy_above_hull_meV_per_atom": 4, "magnetic_order": "none"}, "notes_on_the_results": {"notes": ["The remaining notes are on the crystal's structure and ground state.", "In r²SCAN, a gap as narrow as this crystal's is often half the real one, or less."]}, "run_times": {"this_property": ["Our DFT code, r²SCAN single point with density of states (12 atoms, 108 k-points, 660-point k-mesh for the density of states): 23 s on 16 vCPUs (AMD EPYC)."]}}